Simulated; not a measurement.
{"formula": "Sr3B2N4", "space_group": "Pm-3m", "property": "electric field gradients and quadrupole couplings", "method": {"name": "r²SCAN", "program": "dft", "known_error": "In our tests on 74 crystals, 83 quadrupole couplings of various elements lay typically 10% from the measured ones, and within 25% four times in five, though small ones can be far off."}, "notes": ["The gradients are for atoms at rest. Vzz is the tensor's principal value of largest size. A coupling is the size of eQVzz/h, for the isotope's tabulated quadrupole moment Q (Stone, IAEA, INDC(NDS)-0833, 2021). A site's number counts its element's sites in the structure's order.", "The remaining notes are on the crystal's structure and ground state.", "The gap in r²SCAN is typically 20 to 30% too narrow, by our tests."], "caution": "The crystal's structure or ground state is in some doubt; see the notes after the results.", "values": {"sites": {"Sr1": {"Vzz_1e21_V_per_m2": 0.0}, "Sr2": {"Vzz_1e21_V_per_m2": -5.91, "asymmetry": 0.0, "isotope": "87Sr", "quadrupole_coupling_size_MHz": 43.6, "highest_NQR_line_MHz": 7.27}, "B1": {"Vzz_1e21_V_per_m2": -3.64, "asymmetry": 0.0, "Vzz_axis": "along ⟨100⟩ (towards a neighbouring N)", "isotope": "11B", "quadrupole_coupling_size_MHz": 3.58, "highest_NQR_line_MHz": 1.79}, "B2": {"Vzz_1e21_V_per_m2": -3.67, "asymmetry": 0.0, "Vzz_axis": "along ⟨100⟩ (towards a neighbouring N)", "isotope": "11B", "quadrupole_coupling_size_MHz": 3.6, "highest_NQR_line_MHz": 1.8}, "N1": {"Vzz_1e21_V_per_m2": -1.95, "asymmetry": 0.0, "isotope": "14N", "quadrupole_coupling_size_MHz": 0.963, "highest_NQR_line_MHz": 0.722}, "N2": {"Vzz_1e21_V_per_m2": -1.35, "asymmetry": 0.0, "isotope": "14N", "quadrupole_coupling_size_MHz": 0.665, "highest_NQR_line_MHz": 0.499}}}, "structure": {"cell": {"a": 7.635}, "sites": [["Sr", "1a", 0, 0, 0], ["Sr", "8g", 0.263, 0.263, 0.263], ["B", "3c", 0, 0.5, 0.5], ["B", "3d", 0.5, 0, 0], ["N", "6e", 0.325, 0, 0], ["N", "6f", 0.1753, 0.5, 0.5]], "relaxed_in": "r²SCAN", "starting_structure": "a calculated one from the Materials Project"}, "ground_state": {"method": "r²SCAN", "program": "dft", "energy_above_hull_meV_per_atom": 7, "magnetic_order": "none"}, "notes_on_the_results": {"notes": ["By Löwdin's projections, B1's p orbital along the axis of Vzz holds 0.82 electrons, and the two across it 0.68 each on average; B2's p orbital along the axis of Vzz holds 0.82 electrons, and the two across it 0.68 each on average. These counts move charge from anions to cations, so they compare only between sites with like neighbours, and to about 0.03 electron. In our tests an imbalance of under 0.2 electron followed the gradient poorly.", "The remaining notes are on the crystal's structure and ground state.", "The crystal lies 7 meV per atom above another structure of this formula, one from OQMD in space group P2_12_12_1."]}, "run_times": {"this_property": ["r²SCAN single point with electric field gradients (27 atoms, 5×5×5 k-mesh): 11 s on 4 vCPUs (AMD EPYC).", "r²SCAN single point (27 atoms, 5×5×5 k-mesh): 14 s on 4 vCPUs (AMD EPYC).", "Together these used 1.7 vCPU-minutes."]}}